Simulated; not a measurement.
{"formula": "Sr3Ga3TaSi2O14", "space_group": "P321", "property": "Seebeck coefficient against doping and temperature", "of": {"carriers": "holes"}, "method": {"name": "Boltzmann equation at a constant relaxation time, on r²SCAN's bands with spin–orbit coupling", "program": "The DFT code and BoltzTraP2 26.3.1"}, "notes": ["BoltzTraP2 interpolated the bands from 71 k-points that symmetry leaves distinct, and misses further points near the edges by about 2 meV.", "Each mass is that of one parabolic band with as many holes and the same conductivity or Seebeck coefficient.", "The values without an axis are for grains of all orientations side by side.", "While one sign of carrier conducts, the coefficient depends on how the relaxation time changes with energy, and not on its length. The second set of values has scattering in proportion to the density of states, which in doped crystals missed measurements by more, nearly always falling short, and sometimes had the wrong sign.", "Doping only moves the Fermi level in the static crystal's bands, which is crude at 10²¹ per cm³. Phonon drag and polarons are left out, and whether the crystal can be so doped or so heated isn't calculated.", "The remaining notes are on the crystal's structure and ground state.", "In a wide-gap oxide of Ti, V, Nb, Ta, Mo or W, the gap in r²SCAN is typically 0 to 15% below the measured edge of absorption, by our tests."], "caution": "Some of these results are doubtful; see the notes after them.", "structure": {"cell": {"a": 8.306, "c": 5.079}, "sites": [["Sr", "3e", 0.4282, 0, 0], ["Ga", "3f", 0.7457, 0, 0.5], ["Ta", "1a", 0, 0, 0], ["Si", "2d", "1/3", "2/3", 0.5357], ["O", "2d", "1/3", "2/3", 0.2214], ["O", "6g", 0.0949, 0.2218, 0.2311], ["O", "6g", 0.167, 0.6927, 0.6692]], "relaxed_in": "r²SCAN", "starting_structure": "a measured one from the Crystallography Open Database"}, "values": {"net_doping_per_cm3": [1e+18, 1e+19, 1e+20, 1e+21], "seebeck_coefficient_microvolt_per_K": {"300 K": [750, 551, 353, 153], "600 K": [798, 600, 402, 202], "900 K": [836, 638, 440, 242]}, "seebeck_coefficient_with_scattering_by_density_of_states_microvolt_per_K": {"300 K": [671, 473, 280, 111], "600 K": [765, 567, 369, 175], "900 K": [811, 613, 415, 218]}, "seebeck_coefficient_by_axis_microvolt_per_K": {"a": {"300 K": [742, 544, 347, 155], "600 K": [822, 624, 426, 231], "900 K": [873, 675, 477, 281]}, "c": {"300 K": [752, 553, 355, 153], "600 K": [792, 594, 395, 194], "900 K": [824, 626, 428, 228]}}, "conductivity_over_relaxation_time_1e18_per_ohm_m_s": {"300 K": [0.0053, 0.053, 0.52, 4.5], "600 K": [0.0029, 0.029, 0.28, 2.6], "900 K": [0.0019, 0.019, 0.18, 1.7]}, "conductivity_over_relaxation_time_by_axis_1e18_per_ohm_m_s": {"a": {"300 K": [0.0016, 0.016, 0.16, 1.3], "600 K": [0.00092, 0.0092, 0.091, 0.84], "900 K": [0.00068, 0.0068, 0.068, 0.65]}, "c": {"300 K": [0.013, 0.13, 1.3, 11], "600 K": [0.0068, 0.068, 0.67, 6.0], "900 K": [0.0042, 0.042, 0.42, 3.8]}}, "fermi_level_below_the_valence_band_top_eV": {"300 K": [-0.17, -0.11, -0.05, 0.02], "600 K": [-0.4, -0.28, -0.16, -0.03], "900 K": [-0.64, -0.47, -0.29, -0.1]}, "conductivity_mass_in_electron_masses": {"300 K": [5.3, 5.3, 5.4, 6.2], "600 K": [9.8, 9.8, 9.9, 11], "900 K": [15, 15, 15, 16]}, "seebeck_mass_in_electron_masses": {"300 K": [7.3, 7.3, 7.2, 6.3], "600 K": [5.3, 5.3, 5.3, 4.9], "900 K": [4.7, 4.7, 4.7, 4.5]}, "highest_power_factor_over_relaxation_time_1e10_W_per_m_K2_s": {"300 K": 11, "600 K": 10, "900 K": 10}, "doping_at_that_power_factor_per_cm3": {"300 K": 6e+20, "600 K": 1e+21, "900 K": 1e+21}, "seebeck_coefficient_at_that_power_factor_microvolt_per_K": {"300 K": 194, "600 K": 202, "900 K": 242}, "gap_of_these_bands_eV": 4.67}, "ground_state": {"method": "r²SCAN", "program": "dft", "energy_above_hull_meV_per_atom": 0, "magnetic_order": "none"}, "notes_on_the_results": {"notes": ["The holes are so heavy that they may hop rather than move in bands, which the calculation assumes.", "The bands have a gap of 4.67 eV, against a gap of 4.70 eV without spin–orbit coupling.", "Within 0.3 eV of their top, the valence bands have maxima at a point near k = (0, 0, 0.32) (2 valleys), at M (one valley, 0.02 eV lower), at A (one valley, 0.10 eV lower), at A (one valley, shared by 3 bands of one spin, 0.14 eV lower) and further off at other points. Here k is in the reciprocal axes of the conventional cell. Valleys with a barrier of under 15 meV between them count as one. Where the coupling parts the spins, a valley that is named for a point may lie beside it.", "The highest power factor is sought among the dopings of 10¹⁷ to 10²¹ per cm³ that give the coefficient the carriers' own sign, and leave the Fermi level within 0.5 eV of the gap. At 600 and 900 K it is still rising at one of those limits."], "on_the_method": {"known_error": "In our only tests with gaps over 1 eV in r²SCAN, on three oxides and TiCoSb, whose gaps reach 2.2 eV, it fell short of all 14 measured coefficients, typically by a third."}}, "run_times": {"this_property": ["r²SCAN+SOC single point with band energies, 3 runs (23 atoms, 36 k-points): from 47 s (bands at 27 k-points) to 2.4 min (bands at 58 k-points) on 16 vCPUs (AMD EPYC), summing to 4.2 min.", "BoltzTraP2, band interpolation and Boltzmann transport (23 atoms, 38 bands, 71 irreducible k-points): 10 s on 4 vCPUs (AMD EPYC).", "BoltzTraP2, band interpolation and search for valleys (23 atoms, 38 bands, 71 irreducible k-points): 5 s on 4 vCPUs (Intel Xeon).", "Together these used 69 vCPU-minutes."]}}